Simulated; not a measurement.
{"formula": "Y2GaTe", "space_group": "Cmcm", "property": "magnetic ground state among collinear orders", "method": {"name": "r²SCAN+rVV10", "program": "dft", "known_error": "On metals with no moment on V to Ni or in an f shell in our tests, it told rightly whether a magnet has a net moment or is an antiferromagnet in 4 of 7, gave moments to 7 of 18 that have no magnetic order, and made weak magnets' moments several times too large. Its competing phases and elements may have used one too. Put on one zero, their energies agreed within 0.13 meV per atom in nine of ten, but about one magnetic run in fifty ended in another state."}, "notes": ["The moments are spins alone, and a site's is that within a sphere whose radius is about 0.4 of its atom's shortest bond.", "A label such as Y1 counts that element's sites, in the structure's order.", "The values leave out spin–orbit coupling.", "This is the lowest state found from seven collinear starts."], "caution": "Some of these results are doubtful; see the notes after them.", "structure": {"cell": {"a": 4.343, "b": 23.221, "c": 4.157}, "sites": [["Y", "4c", 0, 0.0613, 0.25], ["Y", "4c", 0, 0.334, 0.25], ["Ga", "4c", 0, 0.4632, 0.25], ["Te", "4c", 0, 0.1941, 0.25]], "relaxed_in": "r²SCAN+rVV10", "starting_structure": "a calculated one from the Alexandria database"}, "values": {"magnetic_order": "ferromagnetic", "kind_of_order_is_decided_in_this_method": false, "net_moment_μB_per_formula_unit": 0.17, "magnetisation_T": 0.019, "site_moments_μB": {"Y1": 0.04}, "spin_polarisation_at_fermi_level_percent": -6}, "ground_state": {"method": "r²SCAN+rVV10", "program": "dft", "energy_above_hull_meV_per_atom": 3}, "notes_on_the_results": {"notes": ["Its moments are too faint for the states to be ranked, so the kind of order isn't decided.", "The polarisation is averaged over about 0.1 eV, and is negative since it favours the minority spin.", "The pairs that Te bridges at over 140° are Y–Te–Y at 6.01 Å (155°) and 6.33 Å (180°). DFT often gives a metal weak moments that the real one lacks, so this one's may not be real.", "Its states at the Fermi level have no value with spin–orbit coupling, since the ground state and the further runs with it and without it don't all have the same net moment, which may or may not be the coupling's doing."]}}